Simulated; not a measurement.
{"formula": "CsBa2SnS4Cl", "space_group": "P2_1/c", "property": "relaxed structure and ground state", "method": {"name": "vdW-DF2", "program": "VASP 6.6.1", "in_general": "The crystal is relaxed with density functional theory in VASP, a plane-wave PAW code, using vdW-DF2, a nonlocal van der Waals functional, with spin. DFT starts from a learned potential's guess (PET-MAD or PET-OMat) where that lies near the starting structure, and from the starting structure too where the guess goes far. A few collinear magnetic orders are tried wherever a moment survives, and the relaxation keeps the starting symmetry unless such an order lowers it. All this is at 0 K, for perfectly ordered crystals, without zero-point energy, spin–orbit coupling or a Hubbard U. VASP gives the energies, forces and stresses, and our own optimiser moves the atoms and the cell, with the stress corrected for the finite cutoff."}, "structure": {"cell": {"a": 10.225, "b": 9.129, "c": 12.954, "beta": 90.91}, "sites": [["Cs", "4e", 0.0224, 0.0878, 0.3262], ["Ba", "4e", 0.2474, 0.6036, 0.4768], ["Ba", "4e", 0.4798, 0.0972, 0.3201], ["Sn", "4e", 0.2581, 0.1865, 0.5982], ["S", "4e", 0.0602, 0.1747, 0.0568], ["S", "4e", 0.2828, 0.125, 0.7833], ["S", "4e", 0.2868, 0.5377, 0.997], ["S", "4e", 0.4443, 0.1546, 0.0631], ["Cl", "4e", 0.2826, 0.6701, 0.7242]], "relaxed_in": "vdW-DF2", "starting_structure": "a measured one from the Crystallography Open Database", "before_relaxation": {"space_group": "P2_1/c", "cell": {"a": 9.946, "b": 8.793, "c": 12.532, "beta": 90.75}, "sites": [["Cs", "4e", 0.0214, 0.0842, 0.3283], ["Ba", "4e", 0.2477, 0.602, 0.4766], ["Ba", "4e", 0.4796, 0.0921, 0.3224], ["Sn", "4e", 0.2576, 0.1886, 0.5996], ["S", "4e", 0.0596, 0.1749, 0.0592], ["S", "4e", 0.2813, 0.1278, 0.7847], ["S", "4e", 0.2826, 0.5386, 0.9997], ["S", "4e", 0.4465, 0.1598, 0.0626], ["Cl", "4e", 0.2836, 0.6718, 0.726]]}}, "values": {"volume_Å3_per_atom": 33.59, "density_g_per_cm3": 3.79, "formation_energy_eV_per_atom": -1.763, "band_gap_eV": 2.13, "least_direct_gap_eV": 2.17, "magnetic_order": "none"}, "measured": ["Measured at 153 K: a = 9.946 Å, b = 8.793 Å, c = 12.532 Å and β = 90.75° (Li et al., Journal of Solid State Chemistry, 2015; COD 1561913). The relaxed volume is 10.3% larger. In the measured cell, the relaxed fractional coordinates put every atom within 0.06 Å of its measured place."], "notes_on_the_results": {"notes": ["Relaxed CsBa₂SnS₄Cl: space group P2_1/c, 36 atoms in the primitive cell, 33.59 Å³ per atom, 3.79 g/cm³", "Neighbours: Cs has 7 S at 3.61 to 4.16 Å, 2 Cl at 3.81 and 3.87 Å and 1 Sn at 3.94 Å. Ba1 has 6 S at 3.23 to 3.36 Å and 2 Cl at 3.28 and 3.89 Å. Ba2 has 6 S (5 at 3.27 to 3.45 and 1 at 3.90 Å), 2 Cl at 3.29 and 3.39 Å and 1 Sn at 3.86 Å [1 more S at 4.38 Å]. Sn has 4 S (2 at 2.44, 1 at 2.45 and 1 at 2.47 Å) [SnS₄ tetrahedron, angles 104 to 115°]. S1 has 1 Sn at 2.44 Å, 2 Ba at 3.23 and 3.36 Å and 3 Cs (1 at 3.61, 1 at 3.71 and 1 at 4.16 Å). S2 and S3 have 1 Sn at 2.45 to 2.47 Å, 3 Ba at 3.27 to 3.45 Å and 2 Cs at 3.65 to 3.96 Å. S4 has 1 Sn at 2.44 Å and 4 Ba (3 at 3.24 to 3.38 and 1 at 3.90 Å). Cl has 4 Ba (3 at 3.28 to 3.39 and 1 at 3.89 Å) and 2 Cs at 3.81 and 3.87 Å.", "Formation energy: −1.763 eV per atom, from bcc Cs (space group Im-3m), bcc Ba (space group Im-3m), grey Sn (space group Fd-3m), orthorhombic S₈ (space group Fddd) and Cl₂ molecules.", "Magnetism: no moments survive from a start with parallel spins.", "Band gap (vdW-DF2): 2.13 eV, indirect, from the zone-boundary point k = (0, 0.5, 0.5) to Γ. The least direct gap is 2.17 eV, at Γ. Here k is in the reciprocal axes of the conventional cell."]}, "run_times": {"this_calculation": ["The learned potential PET-MAD, first guess at the structure, which DFT may not use (36 atoms): 11 s on 4 vCPUs (Intel Xeon).", "VASP, vdW-DF2 single point, 2 runs (36 atoms): 16 min (24 k-points) and 19 min (4 k-points, spin-polarised, light settings) on 32 vCPUs (Intel Xeon).", "The learned potential PET-OMat, finite-difference Hessian to precondition DFT's relaxation (36 atoms): 14 s on 4 vCPUs (AMD EPYC).", "VASP, vdW-DF2 relaxation (36 atoms, 4 k-points, 5 steps): 80 min on 32 vCPUs (Intel Xeon).", "VASP, vdW-DF2 single point with band energies (36 atoms, 8 k-points, bands at 58 k-points): 33 min on 32 vCPUs (Intel Xeon).", "Together these used 79 vCPU-hours."]}}